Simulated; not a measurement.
{"material": "ZrGa on diamond(001)", "family": "contacts to diamond", "design": {"semiconductor": "diamond", "face": "(001)", "contact": "ZrGa", "termination": null}, "name": "ZrGa on diamond(001)", "semiconductor": "diamond", "semiconductor_face": "(001)", "contact": "ZrGa", "contact_structure": "relaxed from COD 1522708", "contact_space_group": "I4_1/amd", "spin": "none, so any magnetic order is left out", "terminating_element": null, "segregated_element": null, "method": "Periodic cells of alternating semiconductor and contact, each with two interfaces and its own orientation of the contact, which takes the strain. The learned potential PET-MAD chose each cell's endings and arrangement. Our DFT code then relaxed all but the semiconductor's middle in r²SCAN (PAW, 480 eV). A barrier joins r²SCAN's Fermi level to the bulk's HSE06 band edges through the electrostatic potential in that middle, with spin–orbit coupling in the valence edge. It and the interface energy are means of the cell's two interfaces. The interface energy is against the bulk semiconductor and the strained contact, whose strain energy is the learned potential's, at the chemical potentials given, which are in the middle of any range that is left free, and against the pure element for any added atoms. That with no reservoir has each cell at the potentials that favour it least, of those that the two crystals allow. A relaxation has settled once its forces are under 0.12 eV/Å and the next step promises under 0.03 eV, or once they are under 0.35 eV/Å and two steps have gained under 0.03 eV.", "check_against_measurements": {"summary": "This method failed its comparison with measurements on such contacts. Against published hole barriers of 38 contacts on bare or terminated diamond, it was 0.62 eV off (root mean square), and 0.31 eV too high on average. The difference between two contacts or terminations was 0.66 eV off, which ties with the 0.67 eV of predicting none. Compounds and interface energies are unchecked. That comparison came before terminated faces were made to keep their order, and a rerun of most of those cases was no better. The calculated gap is 5.30 eV, against a measured 5.47 (as quoted by Baumann and Nemanich, Journal of Applied Physics 83, 2072, 1998). So these values are this method's, and aren't known to be a real contact's.", "properties": {}}, "notes": ["every interface is clean and at 0 K; the search lets the outer 3 to 4 Å of each crystal mix, which for a reactive metal can take up most or all of the contact, as that may be only 11 Å thick", "the search is short and can miss the lowest arrangement, and the barriers have no image lowering or band bending", "the k-mesh is shifted to leave out the zone's centre, so states at a band's very edge aren't sampled; a negative barrier means that the Fermi level lies in the band, and its size is rough", "VASP supplied the band edges' small steps from the k-mesh to the true extrema, and the spin–orbit shift"], "electron_barrier_eV": 3.95, "hole_barrier_eV": 1.35, "hse06_band_gap_eV": 5.3, "interface_energy_J_per_m2": 3.74, "interface_energy_with_no_reservoir_J_per_m2": 4.15, "values_are": "means over the cells", "cells_without_a_result": 0, "barrier_standard_error_eV": 0.1, "barrier_standard_error_is": "from the 0.14 eV by which such a contact's cells usually scatter", "chemical_potentials_against_the_elements_eV": {"C": 0.0, "Zr": -0.73, "Ga": -0.73}, "cells": [{"contact_face": "(001)", "contact_strains_percent": [-2.5, -2.5], "area_angstrom2": 57.1, "formula": "C180Ga24Zr32", "electron_barrier_eV": 3.96, "hole_barrier_eV": 1.34, "interface_energy_J_per_m2": 3.82, "k_mesh": [4, 4, 1], "largest_force_eV_per_angstrom": 0.269, "relaxation_settled": true, "thickest_mixed_layer_angstrom": 0.0, "contact_atoms": 56, "contact_atoms_over_3.6_angstrom_from_the_semiconductors": 40, "structure_from_the_learned_potential": {"lattice_angstrom": [[7.553, 0.0, 0.0], [0.0, 7.553, 0.0], [-3.777, -3.139, 36.858]], "species": ["Ga", "Ga", "Ga", "Ga", "Zr", "Zr", "Zr", "Zr", "Zr", "Zr", "Zr", "Zr", "C", "C", "C", "C", "C", "C", "C", "C", "C", "C", "C", "C", "C", "C", "C", "C", "C", "C", "C", "C", "C", "C", "C", "C", "C", "C", "C", "C", "C", "C", "C", "C", "C", "C", "C", "C", "C", "C", "C", "C", "C", "C", "C", "C", "C", "C", "C", "C", "C", "C", "C", "C", "C", "C", "C", "C", "C", "C", "C", "C", "C", "C", "C", "C", "C", "C", "C", "C", "C", "C", "C", "C", "C", "C", "C", "C", "C", "C", "C", "C", "C", "C", "C", "C", "C", "C", "C", "C", "C", "C", "C", "C", "C", "C", "C", "C", "C", "C", "C", "C", "C", "C", "C", "C", "C", "C", "C", "C", "C", "C", "C", "C", "C", "C", "C", "C", "C", "C", "C", "C", "C", "C", "C", "C", "C", "C", "C", "C", "C", "C", "C", "C", "C", "C", "C", "C", "C", "C", "C", "C", "C", "C", "C", "C", "C", "C", "C", "C", "C", "C", "C", "C", "C", "C", "C", "C", "C", "C", "C", "C", "C", "C", "C", "C", "C", "C", "C", "C", "C", "C", "C", "C", "C", "C", "C", "C", "C", "C", "C", "C", "Zr", "Zr", "Zr", "Zr", "Zr", "Zr", "Zr", "Zr", "Ga", "Ga", "Ga", "Ga", "Ga", "Ga", "Ga", "Ga", "Zr", "Zr", "Zr", "Zr", "Zr", "Zr", "Zr", "Zr", "Ga", "Ga", "Ga", "Ga", "Ga", "Ga", "Ga", "Ga", "Zr", "Zr", "Zr", "Zr", "Zr", "Zr", "Zr", "Zr", "Ga", "Ga", "Ga", "Ga"], "cartesian_positions_angstrom": [[5.765, 6.688, -12.797], [5.764, 3.376, -12.796], [1.794, 6.694, -12.797], [1.797, 3.368, -12.798], [3.782, 1.255, -12.342], [7.553, 1.255, -12.135], [3.774, 5.032, -11.59], [7.552, 5.031, -10.832], [5.409, 2.754, -10.158], [5.406, 7.314, -10.154], [2.148, 2.754, -10.155], [2.146, 7.314, -10.152], [3.775, 1.259, -9.09], [3.775, 6.253, -9.031], [3.778, 3.816, -9.033], [6.762, 1.258, -8.839], [0.79, 1.261, -8.837], [0.77, 3.829, -8.768], [6.774, 6.235, -8.766], [6.779, 3.829, -8.772], [0.766, 6.242, -8.769], [3.771, 5.034, -8.166], [3.78, 2.525, -8.157], [3.778, 7.548, -8.16], [6.397, 0.003, -7.984], [6.403, 2.513, -7.983], [1.158, 2.515, -7.982], [1.155, 0.004, -7.986], [1.151, 5.038, -7.94], [6.4, 5.03, -7.934], [2.495, 7.555, -7.18], [2.49, 5.034, -7.184], [5.057, 7.557, -7.178], [5.064, 2.512, -7.176], [5.052, 5.038, -7.184], [2.497, 2.518, -7.172], [7.559, 2.513, -6.994], [7.556, 0.009, -7.001], [7.554, 5.034, -6.95], [5.042, 1.256, -6.273], [2.514, 3.782, -6.268], [5.04, 3.777, -6.275], [2.513, 1.257, -6.272], [5.038, 6.296, -6.271], [2.509, 6.291, -6.273], [7.55, 1.257, -6.143], [0.003, 3.772, -6.137], [0.004, 6.301, -6.147], [3.779, 1.259, -5.377], [3.778, 3.776, -5.376], [3.77, 6.296, -5.374], [1.274, 1.257, -5.318], [6.28, 3.774, -5.319], [6.276, 1.259, -5.316], [1.276, 3.773, -5.314], [6.284, 6.299, -5.32], [1.272, 6.297, -5.312], [3.773, 5.036, -4.469], [3.779, 7.555, -4.47], [3.777, 2.518, -4.471], [1.274, 5.034, -4.433], [6.279, 2.521, -4.438], [6.281, 5.037, -4.438], [6.278, -0.001, -4.434], [1.274, 2.517, -4.437], [1.273, -0.001, -4.433], [0.0, 0.0, -3.561], [0.0, 2.518, -3.561], [0.0, 5.036, -3.561], [2.518, 0.0, -3.561], [2.518, 2.518, -3.561], [2.518, 5.036, -3.561], [5.036, 0.0, -3.561], [5.036, 2.518, -3.561], [5.036, 5.036, -3.561], [0.0, 1.259, -2.67], [0.0, 3.777, -2.67], [0.0, 6.294, -2.67], [2.518, 1.259, -2.67], [2.518, 3.777, -2.67], [2.518, 6.294, -2.67], [5.036, 1.259, -2.67], [5.036, 3.777, -2.67], [5.036, 6.294, -2.67], [1.259, 6.294, -1.78], [1.259, 1.259, -1.78], [1.259, 3.777, -1.78], [3.777, 6.294, -1.78], [3.777, 1.259, -1.78], [3.777, 3.777, -1.78], [6.294, 6.294, -1.78], [6.294, 1.259, -1.78], [6.294, 3.777, -1.78], [1.259, 7.553, -0.89], [1.259, 2.518, -0.89], [1.259, 5.036, -0.89], [3.777, 7.553, -0.89], [3.777, 2.518, -0.89], [3.777, 5.036, -0.89], [6.294, 7.553, -0.89], [6.294, 2.518, -0.89], [6.294, 5.036, -0.89], [2.518, 5.036, 0.0], [2.518, 0.0, 0.0], [2.518, 2.518, 0.0], [5.036, 5.036, 0.0], [5.036, 0.0, 0.0], [5.036, 2.518, 0.0], [7.553, 5.036, 0.0], [7.553, 0.0, 0.0], [7.553, 2.518, 0.0], [2.518, 6.294, 0.89], [2.518, 1.259, 0.89], [2.518, 3.777, 0.89], [5.036, 6.294, 0.89], [5.036, 1.259, 0.89], [5.036, 3.777, 0.89], [7.553, 6.294, 0.89], [7.553, 1.259, 0.89], [7.553, 3.777, 0.89], [3.777, 3.777, 1.78], [3.777, 6.294, 1.78], [3.777, 1.259, 1.78], [6.294, 3.777, 1.78], [6.294, 6.294, 1.78], [6.294, 1.259, 1.78], [1.259, 3.777, 1.78], [1.259, 6.294, 1.78], [1.259, 1.259, 1.78], [3.777, 5.036, 2.67], [3.777, 7.553, 2.67], [3.777, 2.518, 2.67], [6.294, 5.036, 2.67], [6.294, 7.553, 2.67], [6.294, 2.518, 2.67], [1.259, 5.036, 2.67], [1.259, 7.553, 2.67], [1.259, 2.518, 2.67], [5.036, 2.518, 3.561], [5.036, 5.036, 3.561], [5.036, 0.0, 3.561], [7.553, 2.518, 3.561], [7.553, 5.036, 3.561], [7.553, 0.0, 3.561], [2.518, 2.518, 3.561], [2.518, 5.036, 3.561], [2.518, 0.0, 3.561], [2.504, 1.264, 4.442], [5.042, 1.268, 4.434], [5.04, 3.776, 4.442], [2.512, 6.29, 4.435], [5.052, 6.287, 4.436], [2.51, 3.776, 4.438], [-0.006, 1.266, 4.479], [7.556, 3.776, 4.479], [-0.006, 6.287, 4.477], [3.777, 1.258, 5.268], [3.782, 6.293, 5.259], [3.772, 3.778, 5.282], [6.285, 1.268, 5.391], [1.253, 1.263, 5.386], [1.258, 6.292, 5.371], [1.267, 3.78, 5.388], [6.291, 6.287, 5.391], [6.29, 3.779, 5.383], [3.773, -0.006, 6.077], [3.771, 2.522, 6.124], [3.775, 5.039, 6.123], [1.283, 2.524, 6.295], [6.276, 5.024, 6.303], [1.278, -0.004, 6.289], [6.274, 0.0, 6.292], [6.273, 2.534, 6.301], [1.283, 5.04, 6.293], [2.616, -0.002, 7.054], [4.93, -0.006, 7.054], [2.619, 2.523, 7.108], [4.929, 2.515, 7.102], [4.929, 5.038, 7.104], [2.623, 5.03, 7.109], [7.558, 2.515, 7.277], [7.552, -0.003, 7.276], [7.56, 5.04, 7.28], [3.002, 6.35, 7.891], [3.001, 1.202, 7.889], [4.55, 1.2, 7.892], [4.549, 6.349, 7.896], [4.571, 3.777, 7.951], [2.986, 3.775, 7.961], [7.555, 6.338, 8.152], [7.555, 1.215, 8.146], [7.552, 3.777, 8.213], [1.63, 2.275, 9.272], [5.927, 2.275, 9.27], [1.632, 5.272, 9.275], [5.925, 5.271, 9.274], [3.774, -0.002, 9.952], [7.553, -0.005, 10.716], [3.774, 3.768, 11.266], [7.552, 3.77, 11.468], [5.569, 5.89, 11.919], [5.568, 1.651, 11.915], [1.986, 1.651, 11.918], [1.987, 5.893, 11.92], [3.779, 1.875, 13.63], [3.778, 5.664, 13.635], [7.554, 1.798, 13.528], [7.555, 5.739, 13.533], [1.868, 3.769, 14.25], [1.878, 7.545, 14.424], [5.691, 3.771, 14.25], [5.679, 7.545, 14.425], [3.78, 1.879, 16.432], [3.781, 5.672, 16.446], [7.557, 1.877, 16.401], [7.557, 5.674, 16.411], [1.883, 3.784, 17.144], [1.885, -0.008, 17.212], [5.678, 3.784, 17.144], [5.676, -0.008, 17.212], [1.884, 1.898, 18.768], [1.882, 5.659, 18.836], [5.675, 1.898, 18.769], [5.676, 5.659, 18.836], [3.779, 3.77, 19.532], [3.78, 7.563, 19.549], [7.556, 3.768, 19.569], [7.556, 7.565, 19.578], [1.867, 5.666, 21.73], [1.88, 1.892, 21.557], [5.69, 5.668, 21.73], [5.68, 1.891, 21.558], [7.555, 3.699, 22.446], [7.557, 7.638, 22.45], [3.781, 3.776, 22.344], [3.778, 7.562, 22.353]]}, "structure_relaxed_in_r2scan": {"lattice_angstrom": [[7.553, 0.0, 0.0], [0.0, 7.553, 0.0], [-3.776, -3.154, 36.849]], "species": ["Ga", "Ga", "Ga", "Ga", "Zr", "Zr", "Zr", "Zr", "Zr", "Zr", "Zr", "Zr", "C", "C", "C", "C", "C", "C", "C", "C", "C", "C", "C", "C", "C", "C", "C", "C", "C", "C", "C", "C", "C", "C", "C", "C", "C", "C", "C", "C", "C", "C", "C", "C", "C", "C", "C", "C", "C", "C", "C", "C", "C", "C", "C", "C", "C", "C", "C", "C", "C", "C", "C", "C", "C", "C", "C", "C", "C", "C", "C", "C", "C", "C", "C", "C", "C", "C", "C", "C", "C", "C", "C", "C", "C", "C", "C", "C", "C", "C", "C", "C", "C", "C", "C", "C", "C", "C", "C", "C", "C", "C", "C", "C", "C", "C", "C", "C", "C", "C", "C", "C", "C", "C", "C", "C", "C", "C", "C", "C", "C", "C", "C", "C", "C", "C", "C", "C", "C", "C", "C", "C", "C", "C", "C", "C", "C", "C", "C", "C", "C", "C", "C", "C", "C", "C", "C", "C", "C", "C", "C", "C", "C", "C", "C", "C", "C", "C", "C", "C", "C", "C", "C", "C", "C", "C", "C", "C", "C", "C", "C", "C", "C", "C", "C", "C", "C", "C", "C", "C", "C", "C", "C", "C", "C", "C", "C", "C", "C", "C", "C", "C", "Zr", "Zr", "Zr", "Zr", "Zr", "Zr", "Zr", "Zr", "Ga", "Ga", "Ga", "Ga", "Ga", "Ga", "Ga", "Ga", "Zr", "Zr", "Zr", "Zr", "Zr", "Zr", "Zr", "Zr", "Ga", "Ga", "Ga", "Ga", "Ga", "Ga", "Ga", "Ga", "Zr", "Zr", "Zr", "Zr", "Zr", "Zr", "Zr", "Zr", "Ga", "Ga", "Ga", "Ga"], "cartesian_positions_angstrom": [[5.752, 6.754, -12.857], [5.748, 3.316, -12.857], [1.8, 6.754, -12.857], [1.803, 3.316, -12.856], [3.775, 1.258, -12.343], [7.552, 1.261, -12.172], [3.775, 5.038, -11.984], [7.553, 5.03, -10.917], [5.419, 2.798, -10.17], [5.418, 7.272, -10.171], [2.132, 2.798, -10.168], [2.132, 7.272, -10.169], [3.776, 1.259, -9.086], [3.776, 6.283, -9.014], [3.776, 3.786, -9.014], [6.748, 1.258, -8.856], [0.803, 1.258, -8.851], [0.778, 3.831, -8.779], [6.772, 6.24, -8.781], [6.773, 3.83, -8.782], [0.778, 6.241, -8.78], [3.774, 5.034, -8.159], [3.774, 2.514, -8.132], [3.776, 7.556, -8.135], [6.401, 0.002, -7.981], [6.402, 2.515, -7.98], [1.152, 2.516, -7.977], [1.154, 0.001, -7.977], [1.162, 5.036, -7.949], [6.392, 5.035, -7.95], [2.501, 7.56, -7.182], [2.501, 5.041, -7.191], [5.054, 7.559, -7.186], [5.056, 2.509, -7.185], [5.052, 5.039, -7.196], [2.498, 2.506, -7.179], [7.552, 2.515, -6.999], [7.552, 0.007, -7.001], [7.553, 5.037, -6.969], [5.044, 1.256, -6.273], [2.518, 3.78, -6.28], [5.033, 3.779, -6.284], [2.509, 1.255, -6.265], [5.04, 6.295, -6.277], [2.514, 6.298, -6.273], [7.552, 1.26, -6.15], [0.001, 3.777, -6.145], [0.0, 6.299, -6.147], [3.779, 1.261, -5.375], [3.777, 3.775, -5.38], [3.779, 6.298, -5.38], [1.271, 1.261, -5.317], [6.274, 3.773, -5.329], [6.279, 1.262, -5.319], [1.278, 3.771, -5.325], [6.279, 6.295, -5.322], [1.272, 6.295, -5.321], [3.777, 5.037, -4.476], [3.776, 7.555, -4.474], [3.776, 2.519, -4.472], [1.273, 5.032, -4.442], [6.279, 2.522, -4.44], [6.28, 5.032, -4.443], [6.279, -0.001, -4.443], [1.274, 2.52, -4.438], [1.275, -0.001, -4.441], [0.0, 0.0, -3.561], [0.0, 2.518, -3.561], [0.0, 5.036, -3.561], [2.518, 0.0, -3.561], [2.518, 2.518, -3.561], [2.518, 5.036, -3.561], [5.036, 0.0, -3.561], [5.036, 2.518, -3.561], [5.036, 5.036, -3.561], [0.0, 1.259, -2.67], [0.0, 3.777, -2.67], [0.0, 6.294, -2.67], [2.518, 1.259, -2.67], [2.518, 3.777, -2.67], [2.518, 6.294, -2.67], [5.036, 1.259, -2.67], [5.036, 3.777, -2.67], [5.036, 6.294, -2.67], [1.259, 6.294, -1.78], [1.259, 1.259, -1.78], [1.259, 3.777, -1.78], [3.777, 6.294, -1.78], [3.777, 1.259, -1.78], [3.777, 3.777, -1.78], [6.294, 6.294, -1.78], [6.294, 1.259, -1.78], [6.294, 3.777, -1.78], [1.259, 7.553, -0.89], [1.259, 2.518, -0.89], [1.259, 5.036, -0.89], [3.777, 7.553, -0.89], [3.777, 2.518, -0.89], [3.777, 5.036, -0.89], [6.294, 7.553, -0.89], [6.294, 2.518, -0.89], [6.294, 5.036, -0.89], [2.518, 5.036, 0.0], [2.518, 0.0, 0.0], [2.518, 2.518, 0.0], [5.036, 5.036, 0.0], [5.036, 0.0, 0.0], [5.036, 2.518, 0.0], [7.553, 5.036, 0.0], [7.553, 0.0, 0.0], [7.553, 2.518, 0.0], [2.518, 6.294, 0.89], [2.518, 1.259, 0.89], [2.518, 3.777, 0.89], [5.036, 6.294, 0.89], [5.036, 1.259, 0.89], [5.036, 3.777, 0.89], [7.553, 6.294, 0.89], [7.553, 1.259, 0.89], [7.553, 3.777, 0.89], [3.777, 3.777, 1.78], [3.777, 6.294, 1.78], [3.777, 1.259, 1.78], [6.294, 3.777, 1.78], [6.294, 6.294, 1.78], [6.294, 1.259, 1.78], [1.259, 3.777, 1.78], [1.259, 6.294, 1.78], [1.259, 1.259, 1.78], [3.777, 5.036, 2.67], [3.777, 7.553, 2.67], [3.777, 2.518, 2.67], [6.294, 5.036, 2.67], [6.294, 7.553, 2.67], [6.294, 2.518, 2.67], [1.259, 5.036, 2.67], [1.259, 7.553, 2.67], [1.259, 2.518, 2.67], [5.036, 2.518, 3.561], [5.036, 5.036, 3.561], [5.036, 0.0, 3.561], [7.553, 2.518, 3.561], [7.553, 5.036, 3.561], [7.553, 0.0, 3.561], [2.518, 2.518, 3.561], [2.518, 5.036, 3.561], [2.518, 0.0, 3.561], [2.502, 1.263, 4.436], [5.042, 1.263, 4.437], [5.043, 3.777, 4.436], [2.51, 6.29, 4.437], [5.047, 6.29, 4.439], [2.506, 3.777, 4.436], [-0.005, 1.26, 4.477], [7.549, 3.776, 4.473], [0.002, 6.292, 4.479], [3.772, 1.261, 5.263], [3.778, 6.294, 5.266], [3.774, 3.777, 5.271], [6.289, 1.26, 5.382], [1.256, 1.262, 5.381], [1.265, 6.297, 5.383], [1.261, 3.775, 5.377], [6.294, 6.299, 5.384], [6.286, 3.776, 5.379], [3.771, 0.002, 6.085], [3.773, 2.522, 6.118], [3.773, 5.033, 6.118], [1.271, 2.525, 6.293], [6.272, 5.031, 6.289], [1.265, 0.004, 6.297], [6.276, 0.004, 6.302], [6.272, 2.524, 6.292], [1.271, 5.029, 6.289], [2.606, -0.001, 7.06], [4.935, -0.001, 7.061], [2.619, 2.52, 7.092], [4.926, 2.521, 7.094], [4.927, 5.035, 7.093], [2.617, 5.036, 7.091], [7.548, 2.521, 7.242], [7.55, -0.0, 7.269], [7.549, 5.034, 7.241], [2.993, 6.35, 7.894], [2.993, 1.203, 7.892], [4.554, 1.204, 7.894], [4.554, 6.349, 7.896], [4.577, 3.778, 7.969], [2.967, 3.778, 7.966], [7.55, 6.305, 8.125], [7.55, 1.249, 8.124], [7.55, 3.777, 8.194], [1.639, 2.238, 9.28], [5.908, 2.238, 9.281], [1.639, 5.317, 9.281], [5.908, 5.317, 9.282], [3.773, 0.007, 10.031], [7.552, -0.002, 11.084], [3.775, 3.775, 11.283], [7.551, 3.778, 11.454], [5.577, 5.838, 11.968], [5.58, 1.718, 11.968], [1.97, 1.719, 11.967], [1.973, 5.837, 11.967], [3.775, 1.912, 13.63], [3.775, 5.638, 13.635], [7.552, 1.838, 13.577], [7.552, 5.713, 13.578], [1.877, 3.776, 14.28], [1.886, 7.552, 14.394], [5.674, 3.776, 14.28], [5.665, 7.552, 14.394], [3.776, 1.879, 16.45], [3.776, 5.67, 16.458], [7.552, 1.868, 16.411], [7.552, 5.68, 16.394], [1.87, 3.782, 17.148], [1.882, -0.011, 17.199], [5.682, 3.782, 17.148], [5.67, -0.011, 17.199], [1.883, 1.893, 18.761], [1.87, 5.653, 18.81], [5.67, 1.893, 18.761], [5.682, 5.653, 18.81], [3.776, 3.765, 19.5], [3.776, 7.556, 19.509], [7.553, 3.755, 19.565], [7.553, 7.567, 19.548], [1.878, 5.66, 21.678], [1.886, 1.883, 21.566], [5.675, 5.66, 21.678], [5.666, 1.883, 21.567], [7.553, 3.723, 22.381], [7.553, 7.596, 22.382], [3.776, 3.798, 22.323], [3.776, 7.522, 22.328]]}}, {"contact_face": "(001)", "contact_strains_percent": [2.8, 2.8], "area_angstrom2": 31.7, "formula": "C95Ga12Zr12", "electron_barrier_eV": 3.94, "hole_barrier_eV": 1.36, "interface_energy_J_per_m2": 3.65, "k_mesh": [6, 6, 1], "largest_force_eV_per_angstrom": 0.338, "relaxation_settled": true, "thickest_mixed_layer_angstrom": 0.0, "contact_atoms": 24, "contact_atoms_over_3.6_angstrom_from_the_semiconductors": 16, "structure_from_the_learned_potential": {"lattice_angstrom": [[2.518, 5.035, 0.0], [-5.035, 2.518, 0.0], [-2.509, 1.262, 32.169]], "species": ["Zr", "Zr", "Zr", "Zr", "Ga", "Ga", "C", "C", "C", "C", "C", "C", "C", "C", "C", "C", "C", "C", "C", "C", "C", "C", "C", "C", "C", "C", "C", "C", "C", "C", "C", "C", "C", "C", "C", "C", "C", "C", "C", "C", "C", "C", "C", "C", "C", "C", "C", "C", "C", "C", "C", "C", "C", "C", "C", "C", "C", "C", "C", "C", "C", "C", "C", "C", "C", "C", "C", "C", "C", "C", "C", "C", "C", "C", "C", "C", "C", "C", "C", "C", "C", "C", "C", "C", "C", "C", "C", "C", "C", "C", "C", "C", "C", "C", "C", "C", "C", "C", "C", "C", "C", "Ga", "Ga", "Zr", "Zr", "Zr", "Zr", "Ga", "Ga", "Ga", "Ga", "Zr", "Zr", "Zr", "Zr", "Ga", "Ga", "Ga", "Ga"], "cartesian_positions_angstrom": [[0.607, 3.128, -12.143], [-3.123, 1.886, -12.14], [-2.04, 3.899, -9.821], [-0.468, 1.121, -9.817], [1.038, 3.589, -9.509], [-1.039, 6.468, -9.506], [-1.262, 2.509, -8.012], [1.257, 5.087, -8.004], [-1.252, 4.961, -8.003], [-3.776, 2.925, -7.951], [-3.777, 4.612, -7.95], [0.002, 5.021, -7.175], [-2.497, 2.554, -7.133], [-2.494, 4.98, -7.136], [-0.021, 2.47, -7.135], [-0.021, 0.043, -7.132], [-2.518, 6.286, -6.264], [0.018, 3.759, -6.232], [-2.543, 1.257, -6.247], [-2.474, 3.766, -6.188], [-0.037, 1.258, -6.18], [1.267, 3.773, -5.355], [-1.266, 6.294, -5.357], [-1.246, 3.769, -5.322], [-3.768, 3.775, -5.328], [-1.281, 1.262, -5.33], [-3.772, 5.034, -4.452], [-1.251, 5.035, -4.453], [-3.777, 2.514, -4.448], [1.25, 5.034, -4.45], [-1.261, 2.514, -4.439], [0.0, 5.036, -3.561], [-2.518, 2.518, -3.561], [-2.518, 5.036, -3.561], [0.0, 0.0, -3.561], [0.0, 2.518, -3.561], [0.0, 6.294, -2.67], [-2.518, 3.777, -2.67], [-2.518, 6.294, -2.67], [0.0, 1.259, -2.67], [0.0, 3.777, -2.67], [1.259, 3.777, -1.78], [-1.259, 1.259, -1.78], [-1.259, 3.777, -1.78], [-1.259, 6.294, -1.78], [-3.777, 3.777, -1.78], [1.259, 5.036, -0.89], [-1.259, 2.518, -0.89], [-1.259, 5.036, -0.89], [-3.777, 2.518, -0.89], [1.259, 2.518, -0.89], [-2.518, 5.036, 0.0], [0.0, 0.0, 0.0], [0.0, 2.518, 0.0], [0.0, 5.036, 0.0], [-2.518, 2.518, 0.0], [-2.518, 6.294, 0.89], [0.0, 1.259, 0.89], [0.0, 3.777, 0.89], [-2.518, 1.259, 0.89], [-2.518, 3.777, 0.89], [-1.259, 3.777, 1.78], [-1.259, 6.294, 1.78], [-3.777, 3.777, 1.78], [1.259, 3.777, 1.78], [-1.259, 1.259, 1.78], [-1.259, 5.036, 2.67], [-3.777, 2.518, 2.67], [1.259, 2.518, 2.67], [1.259, 5.036, 2.67], [-1.259, 2.518, 2.67], [0.0, 2.518, 3.561], [0.0, 5.036, 3.561], [-2.518, 2.518, 3.561], [-2.518, 5.036, 3.561], [0.0, 0.0, 3.561], [-2.516, 6.294, 4.438], [-0.0, 1.262, 4.45], [0.006, 6.288, 4.453], [-2.512, 3.773, 4.451], [0.005, 3.783, 4.451], [-1.261, 6.271, 5.321], [-3.774, 3.769, 5.324], [1.266, 3.79, 5.327], [-1.254, 1.262, 5.36], [-1.253, 3.771, 5.353], [-3.773, 2.472, 6.179], [1.263, 2.55, 6.182], [-1.272, 5.015, 6.242], [1.274, 5.052, 6.244], [-1.262, 2.519, 6.266], [-2.563, 5.056, 7.14], [-2.57, 2.493, 7.138], [0.05, 2.537, 7.137], [-4.984, 2.496, 7.131], [-0.0, 5.034, 7.173], [-2.937, 3.773, 7.953], [0.416, 1.254, 7.958], [-0.064, 6.289, 8.004], [0.061, 3.778, 8.004], [-2.52, 6.298, 8.014], [-1.439, 3.997, 9.515], [-1.078, 1.051, 9.523], [-3.648, 2.052, 9.815], [1.13, 2.991, 9.825], [-0.613, 0.592, 12.151], [-1.886, 4.416, 12.15], [-3.133, 1.873, 12.71], [0.636, 3.142, 12.712], [-1.248, 2.508, 14.368], [-2.508, 6.286, 14.384], [-3.764, 3.767, 14.993], [0.011, 5.025, 14.99], [-1.25, 2.512, 17.176], [-2.508, 6.287, 17.192], [-3.768, 3.771, 17.796], [0.011, 5.03, 17.804], [-3.142, 1.876, 19.466], [0.646, 3.146, 19.462]]}, "structure_relaxed_in_r2scan": {"lattice_angstrom": [[2.518, 5.035, 0.0], [-5.035, 2.518, 0.0], [-2.514, 1.257, 32.215]], "species": ["Zr", "Zr", "Zr", "Zr", "Ga", "Ga", "C", "C", "C", "C", "C", "C", "C", "C", "C", "C", "C", "C", "C", "C", "C", "C", "C", "C", "C", "C", "C", "C", "C", "C", "C", "C", "C", "C", "C", "C", "C", "C", "C", "C", "C", "C", "C", "C", "C", "C", "C", "C", "C", "C", "C", "C", "C", "C", "C", "C", "C", "C", "C", "C", "C", "C", "C", "C", "C", "C", "C", "C", "C", "C", "C", "C", "C", "C", "C", "C", "C", "C", "C", "C", "C", "C", "C", "C", "C", "C", "C", "C", "C", "C", "C", "C", "C", "C", "C", "C", "C", "C", "C", "C", "C", "Ga", "Ga", "Zr", "Zr", "Zr", "Zr", "Ga", "Ga", "Ga", "Ga", "Zr", "Zr", "Zr", "Zr", "Ga", "Ga", "Ga", "Ga"], "cartesian_positions_angstrom": [[0.577, 3.192, -12.172], [-3.102, 1.849, -12.172], [-1.902, 3.914, -9.896], [-0.622, 1.127, -9.895], [1.103, 3.5, -9.505], [-1.108, 6.576, -9.506], [-1.258, 2.523, -7.993], [1.252, 5.128, -8.006], [-1.249, 4.947, -8.012], [-3.779, 2.925, -7.953], [-3.778, 4.633, -7.952], [-0.002, 5.04, -7.171], [-2.507, 2.571, -7.128], [-2.493, 4.977, -7.146], [-0.012, 2.473, -7.127], [-0.022, 0.056, -7.138], [-2.521, 6.289, -6.282], [0.026, 3.767, -6.245], [-2.543, 1.277, -6.243], [-2.476, 3.782, -6.184], [-0.041, 1.26, -6.187], [1.269, 3.78, -5.36], [-1.273, 6.289, -5.367], [-1.235, 3.776, -5.328], [-3.778, 3.777, -5.332], [-1.28, 1.272, -5.329], [-3.771, 5.038, -4.453], [-1.254, 5.041, -4.449], [-3.779, 2.512, -4.456], [1.252, 5.04, -4.453], [-1.26, 2.523, -4.437], [0.0, 5.036, -3.561], [-2.518, 2.518, -3.561], [-2.518, 5.036, -3.561], [0.0, 0.0, -3.561], [0.0, 2.518, -3.561], [0.0, 6.294, -2.67], [-2.518, 3.777, -2.67], [-2.518, 6.294, -2.67], [0.0, 1.259, -2.67], [0.0, 3.777, -2.67], [1.259, 3.777, -1.78], [-1.259, 1.259, -1.78], [-1.259, 3.777, -1.78], [-1.259, 6.294, -1.78], [-3.777, 3.777, -1.78], [1.259, 5.036, -0.89], [-1.259, 2.518, -0.89], [-1.259, 5.036, -0.89], [-3.777, 2.518, -0.89], [1.259, 2.518, -0.89], [-2.518, 5.036, 0.0], [0.0, 0.0, 0.0], [0.0, 2.518, 0.0], [0.0, 5.036, 0.0], [-2.518, 2.518, 0.0], [-2.518, 6.294, 0.89], [0.0, 1.259, 0.89], [0.0, 3.777, 0.89], [-2.518, 1.259, 0.89], [-2.518, 3.777, 0.89], [-1.259, 3.777, 1.78], [-1.259, 6.294, 1.78], [-3.777, 3.777, 1.78], [1.259, 3.777, 1.78], [-1.259, 1.259, 1.78], [-1.259, 5.036, 2.67], [-3.777, 2.518, 2.67], [1.259, 2.518, 2.67], [1.259, 5.036, 2.67], [-1.259, 2.518, 2.67], [0.0, 2.518, 3.561], [0.0, 5.036, 3.561], [-2.518, 2.518, 3.561], [-2.518, 5.036, 3.561], [0.0, 0.0, 3.561], [-2.516, 6.294, 4.438], [-0.001, 1.262, 4.454], [0.005, 6.29, 4.453], [-2.512, 3.772, 4.451], [-0.008, 3.782, 4.455], [-1.262, 6.274, 5.326], [-3.773, 3.779, 5.325], [1.264, 3.8, 5.322], [-1.258, 1.265, 5.364], [-1.262, 3.77, 5.368], [-3.773, 2.48, 6.181], [1.251, 2.561, 6.18], [-1.275, 5.017, 6.247], [1.27, 5.054, 6.245], [-1.262, 2.516, 6.277], [-2.574, 5.049, 7.124], [-2.575, 2.499, 7.14], [0.053, 2.543, 7.138], [-4.986, 2.509, 7.124], [-0.002, 5.04, 7.172], [-2.923, 3.779, 7.951], [0.401, 1.262, 7.949], [-0.09, 6.291, 8.008], [0.089, 3.787, 8.005], [-2.52, 6.296, 7.988], [-1.536, 3.929, 9.501], [-0.984, 1.112, 9.502], [-3.647, 1.907, 9.889], [1.126, 3.134, 9.888], [-0.663, 0.586, 12.171], [-1.857, 4.45, 12.171], [-3.136, 1.894, 12.764], [0.616, 3.143, 12.764], [-1.26, 2.518, 14.356], [-2.519, 6.294, 14.402], [-3.778, 3.777, 15.018], [-0.001, 5.036, 15.02], [-1.26, 2.519, 17.176], [-2.519, 6.294, 17.196], [-3.778, 3.777, 17.812], [-0.001, 5.036, 17.843], [-3.126, 1.884, 19.438], [0.608, 3.152, 19.438]]}}], "notes_on_the_results": {"notes": ["the search could add or remove atoms at the chemical potentials given, as if from a reservoir, and the interface energy includes what that gained; had the two crystals been their only source, with pure elements left over, the same cells would give 4.15 J/m², or less if those elements reacted in turn"]}, "run_times": ["structure search with the learned potential PET-MAD, 2 runs (119 to 236 atoms): 750 to 1,324 s each on 16 vCPUs (AMD EPYC).", "r²SCAN relaxation in our DFT code, 2 runs (119 to 236 atoms): 106 to 590 s each on 16 vCPUs (AMD EPYC).", "r²SCAN single point in our DFT code (236 atoms): 683 s on 16 vCPUs (AMD EPYC).", "r²SCAN single point in our DFT code (119 atoms): 68 s on 16 vCPUs (AMD EPYC)."]}